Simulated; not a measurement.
{"property": "formation energy and charge levels of a defect in a 2D semiconductor or insulator", "host": "monolayer MoS₂ (2H) under 2% biaxial tension", "formula": "MoS2", "defect": "an adatom of Mo", "symbol": "Mo_ad", "series": ["Adatoms on monolayer MoS₂ under 2% biaxial tension, with what is put in changing", "Mo_ad in monolayer MoS₂, with the biaxial strain changing"], "method": "Plane-wave PAW DFT in our DFT code, on a free-standing monolayer that repeats only in its plane, with no symmetry and no vibrations. r²SCAN+rVV10 made 130 rough relaxations in a cell of 48 sites at one k-point, from different sites, remade bonds, random moves and net spins, and from the lowest neutral shapes among 120 relaxations in the learned potential PET-MAD and in another. r²SCAN+rVV10 relaxed the lowest few at each charge in the main cell of 108 sites at Γ, and HSE06, which has no dispersion here, relaxed the lowest few of those, and each charge's shape at the next. r²SCAN+rVV10 also tried HSE06's lowest. rev-vdW-DF2 relaxed only r²SCAN+rVV10's lowest, or failing that HSE06's. Each of these three functionals has its own lattice, which is strained and held. Forces were brought under 0.025 eV/Å. The charges from −2 to +2 were tried. The screened hybrid is a single point on HSE06's structure. It is r²SCAN with a share of exact exchange that follows the sheet's calculated screening, from 6% at short range to 100% at long range. Spin–orbit coupling is only in the values that name it, which are single points with any moment along the normal. Each listed charge's lowest state in the main cell was tested by our DFT code's search for lower electronic states. A charged cell is corrected to a lone defect by our own form of the dielectric-slab correction (after Komsa and others, Phys. Rev. X 4, 031044), with r²SCAN+rVV10's static polarisabilities and the far atoms' potentials.", "lab_check_and_known_error": "This kind missed its lab check for levels, sites and ionisation energies, and passed it for the type of doping. The levels were measured by tunnelling in Mo and W dichalcogenides on substrates, while these sheets are free, and are themselves uncertain by 0.1 to 0.35 eV. With spin–orbit shifts added, HSE06's one-electron levels missed 21 measured depths by 0.30 eV on average (14% of the gap, against a mark of 10%), mostly by being shallower, and ordered 87% of clearly different pairs rightly. Its charge transition levels missed 12 by 0.29 eV (15%), the screened hybrid's by 0.27 (14%), and both ordered only 55% rightly. HSE06 had the measured type of doping in 24 of 26 cases, and the site, shape or spin in 10 of 14, some of them measured on thicker crystals, and two hosts' ionisation energies missed by 3% on average. Before doubtful measurements were set aside those were 25 of 29, 10 of 15 and, for three hosts, 6%. No formation energy was checked against a measurement. In r²SCAN+rVV10, and mostly in Mo and W dichalcogenides, a cell about twice as large moved formation energies and levels by 0.02 eV on average (under 1% of the mean energy or gap), though a shallow carrier's can move by 0.2. In that functional VASP repeated 49 formation energies to 0.02 eV on average (0.7% of their mean size), and 99 levels to under 0.01 eV (0.3% of the gap). In 59 cases from across this kind, a search with three times the starts found an HSE06 state that was over 0.1 eV lower (4% of a typical gap) at 10 of 195 charges, by up to 0.85 eV, though at none in a Mo or W dichalcogenide.", "definitions": "A defect counts as named while its guests stay near their sites and no other atom leaves its own by most of a bond. Other defects of the same atoms, such as swaps, weren't searched in full. Charge transition levels are thermodynamic, between the lowest shapes and spins found at each charge, and include the weakly screened energy of charging a sheet in vacuum. Of the band gaps, only the screened hybrid's and G₀W₀'s have that energy too, so a level just beyond another method's edge (a negative depth) can be inside a free sheet's gap. The screened hybrid's depths can be a few tenths of an eV too large, as its gap is mostly wider than G₀W₀'s and lacks spin–orbit coupling. A substrate or a dielectric would narrow the gap, and make donors and acceptors shallower. A carrier spreads over the cell if its mean weight on the outer half of the atoms is over 60% of that on all. A charge that is only such a carrier isn't counted, and a method that doesn't hold a charge has no value for its levels. A defect that is positive at mid-gap acts as a donor, and one that is negative as an acceptor, while a neutral one may still be a deep trap. There two charges are given where a level lies within 0.1 eV, and a neutral defect's spread carrier counts as given up. The screening length is 2π times the in-plane polarisability. One-electron levels are Kohn–Sham eigenvalues above that method's valence band, aligned by the far atoms with no charge correction. They're among the ten bands on either side of the last filled one, less those that spread over the cell. Without spin or spin–orbit coupling each holds two electrons. HSE06's solid reservoirs have r²SCAN+rVV10's cells, which are scaled to its own minimum unless they hold layers, chains or molecules. In a limit that is rich in one of the host's elements, the monolayer sets the other's, and no further compound is considered. A method in which the monolayer is unstable against its elements has no such limits. Heights count from the bent sheet, and nearest atoms are in Å from the defect's middle, with z along the normal. Moments are Hirshfeld's. A small v is a vacancy.", "notes": ["In HSE06 and r²SCAN+rVV10 neutral Mo_ad is metastable, since the same atoms are lower as another defect, which is described at the end. No barrier between them was calculated, and no other neutral value is of that form.", "Mo_ad(0) is counted, in r²SCAN+rVV10 and the runs that start from it, with a net spin of 0 μB and another shape. There: One Mo lies 0.02 Å beyond the sheet's outer plane of atoms, in a hollow, with 3 Mo at 2.29 and 2.92 (×2) Å and 4 S at 2.31 (×2), 2.52 and 2.56 Å. Of the host's atoms, these have drawn apart: Mo–S from 2.42 to 3.53 Å (×2). The sheet bends by 0.2 Å across the cell.", "Mo_ad(0) has another spin within 0.05 eV in HSE06, so its spin is undecided.", "In HSE06 the level to the charge +2 lies well inside the valence band, and isn't listed.", "At the charge -2, r²SCAN+rVV10 didn't hold a further electron at the defect."], "host_values": {"lattice_constants_Å": {"HSE06": [3.213], "r²SCAN+rVV10": [3.236], "rev-vdW-DF2": [3.233]}, "bonds_in_HSE06_Å": {"Mo–S": [2.4]}, "band_gap_eV": {"HSE06": 1.75, "screened hybrid": 2.24, "r²SCAN+rVV10": 1.29, "rev-vdW-DF2": 1.31, "r²SCAN+rVV10 with spin–orbit coupling": 1.29}, "valence_band_from_the_vacuum_eV": {"HSE06": -6.28, "screened hybrid": -6.51, "r²SCAN+rVV10": -6.02, "rev-vdW-DF2": -6.06, "r²SCAN+rVV10 with spin–orbit coupling": -6.01}, "static_screening_length_in_r²SCAN+rVV10_Å": 43.9, "formation_energy_eV_per_formula_unit": {"HSE06": -2.88, "r²SCAN+rVV10": -2.74, "rev-vdW-DF2": -2.64}}, "formation_energy_when_neutral_eV": {"caution": "Some of these results are doubtful; see the notes after them.", "from bcc Mo": {"HSE06": 4.33, "r²SCAN+rVV10": 4.55, "rev-vdW-DF2": 4.46}, "Mo-rich": {"HSE06": 4.33, "r²SCAN+rVV10": 4.55, "rev-vdW-DF2": 4.46}, "S-rich": {"HSE06": 7.22, "r²SCAN+rVV10": 7.29, "rev-vdW-DF2": 7.1}, "notes_on_the_results": {"caution": ["At the charge 0, r²SCAN+rVV10 has another shape or spin than HSE06, and rev-vdW-DF2 starts from that. At the charge 0 the same atoms were 0.7 eV lower as another defect, in HSE06, which isn't counted."]}}, "energy_released_as_the_free_neutral_atom_joins_the_sheet_eV": {"HSE06": 0.93, "r²SCAN+rVV10": 1.43, "rev-vdW-DF2": 2.3}, "charge_with_the_Fermi_level_at_mid_gap": {"HSE06": "+1", "screened hybrid": "+1", "r²SCAN+rVV10": "+1", "rev-vdW-DF2": "0"}, "charges_stable_within_the_gap": {"HSE06": [1, 0], "screened hybrid": [1, 0, -1]}, "charge_transition_levels": [{"transition": "(+1/0)", "caution": "Some of these results are doubtful; see the notes after them.", "from_the_vacuum_eV": {"HSE06": -5.04, "screened hybrid": -5.03, "r²SCAN+rVV10": -5.19, "rev-vdW-DF2": -5.82, "r²SCAN+rVV10 with spin–orbit coupling": -5.2}, "above_the_valence_band_eV": {"HSE06": 1.24, "screened hybrid": 1.47, "r²SCAN+rVV10": 0.82, "rev-vdW-DF2": 0.24, "r²SCAN+rVV10 with spin–orbit coupling": 0.81}, "below_the_conduction_band_eV": {"HSE06": 0.52, "screened hybrid": 0.76, "r²SCAN+rVV10": 0.47, "rev-vdW-DF2": 1.07, "r²SCAN+rVV10 with spin–orbit coupling": 0.48}, "notes_on_the_results": {"caution": ["At the charge 0, r²SCAN+rVV10 has another shape or spin than HSE06, and rev-vdW-DF2 starts from that. At the charge 0 the same atoms were 0.7 eV lower as another defect, in HSE06, which isn't counted."]}}, {"transition": "(0/-1)", "caution": "Some of these results are doubtful; see the notes after them.", "from_the_vacuum_eV": {"HSE06": -4.4, "screened hybrid": -4.47, "r²SCAN+rVV10": -4.7, "rev-vdW-DF2": -4.7, "r²SCAN+rVV10 with spin–orbit coupling": -4.7}, "above_the_valence_band_eV": {"HSE06": 1.87, "screened hybrid": 2.03, "r²SCAN+rVV10": 1.31, "rev-vdW-DF2": 1.36, "r²SCAN+rVV10 with spin–orbit coupling": 1.31}, "below_the_conduction_band_eV": {"HSE06": -0.12, "screened hybrid": 0.21, "r²SCAN+rVV10": -0.02, "rev-vdW-DF2": -0.04, "r²SCAN+rVV10 with spin–orbit coupling": -0.02}, "notes_on_the_results": {"caution": ["At the charge 0, r²SCAN+rVV10 has another shape or spin than HSE06, and rev-vdW-DF2 starts from that. At the charge 0 the same atoms were 0.7 eV lower as another defect, in HSE06, which isn't counted. At the charge -1 the same atoms were 0.9 eV lower as another defect, in r²SCAN+rVV10's rough search, which isn't counted."]}}], "agreement_of_the_methods": "HSE06, r²SCAN+rVV10 and rev-vdW-DF2 agree on the sign of the formation energy from the elements, and span 0.22 eV, or 5% of the largest. HSE06, screened hybrid, r²SCAN+rVV10 and rev-vdW-DF2 disagree on its charge at mid-gap. From the vacuum, the 4 functionals' (+1/0) levels span 0.79 eV, or 45% of HSE06's gap. From the vacuum, the 4 functionals' (0/-1) levels span 0.30 eV, or 17% of HSE06's gap.", "states": [{"charge": 1, "method": "HSE06", "net_spin_μB": 5, "structure": "One Mo lies 1.60 Å beyond the sheet's outer plane of atoms, in line with a site of Mo along the normal, with 3 S at 2.50 Å and 1 Mo at 3.08 Å.", "largest_moments_μB": ["Mo 4.02", "S 0.12", "S 0.12", "S 0.12", "Mo 0.08", "Mo 0.08", "Mo 0.08"], "Bader_charges_e": ["Mo +0.91"], "one_electron_levels_in_the_gap_eV": {"HSE06": ["0.14 (×3): up, filled, 75% on Mo, 25% on S"], "r²SCAN+rVV10 with spin–orbit coupling": ["0.13 (×2): filled", "0.17: filled"]}, "charge_correction_eV": 0.9, "nearest_atoms": ["Mo 0.00 0.00 3.17", "S 0.00 1.94 1.60", "S -1.68 -0.97 1.60", "S 1.68 -0.97 1.60", "Mo 0.00 0.00 0.09"], "next_states_found": [{"higher_by_eV": {"HSE06": 0.21}, "net_spin_μB": 5, "structure": "One Mo lies 1.81 Å beyond the sheet's outer plane of atoms, in a hollow, with 3 S at 2.60 Å."}]}, {"charge": 0, "method": "HSE06", "net_spin_μB": 4, "structure": "One Mo lies 1.50 Å beyond the sheet's outer plane of atoms, in line with a site of Mo along the normal, with 3 S at 2.46 Å and 1 Mo at 2.96 Å.", "largest_moments_μB": ["Mo 3.90", "Mo -0.18", "S 0.12", "S 0.12", "S 0.12", "Mo -0.08", "Mo -0.08"], "Bader_charges_e": ["Mo +0.87"], "one_electron_levels_in_the_gap_eV": {"HSE06": ["0.19 (×2): up, filled, 77% on Mo, 23% on S", "0.27: up, filled, 70% on Mo, 30% on S", "1.41: down, filled, 79% on Mo, 21% on S"], "r²SCAN+rVV10 with spin–orbit coupling": ["0.12 (×2): filled", "0.36 (×2): filled", "1.03 (×2): empty"]}, "nearest_atoms": ["Mo 0.00 0.00 3.08", "S 1.70 -0.98 1.60", "S -1.70 -0.98 1.60", "S 0.00 1.97 1.60", "Mo 0.00 0.00 0.12"], "next_states_found": [{"higher_by_eV": {"HSE06": 0.03}, "net_spin_μB": 6, "structure": "One Mo lies 1.55 Å beyond the sheet's outer plane of atoms, in line with a site of Mo along the normal, with 3 S at 2.48 Å and 1 Mo at 3.04 Å."}, {"higher_by_eV": {"HSE06": 0.06}, "net_spin_μB": 4, "structure": "One Mo lies 1.26 Å beyond the sheet's outer plane of atoms, in line with a site of Mo along the normal, with 3 S at 2.28 and 2.41 (×2) Å and 1 Mo at 2.82 Å. Of the host's atoms, these have drawn apart: Mo–S from 2.40 to 2.98 Å."}]}, {"charge": -1, "method": "HSE06", "net_spin_μB": 1, "structure": "One Mo lies 1.49 Å from the sheet's middle plane, in a hollow, with 3 Mo at 2.24 and 2.91 (×2) Å and 4 S at 2.30 (×2), 2.55 and 2.59 Å. Of the host's atoms, these have drawn apart: Mo–S from 2.40 to 3.51 Å and Mo–S from 2.40 to 3.52 Å. The sheet bends by 0.2 Å across the cell.", "largest_moments_μB": ["Mo 0.30", "Mo 0.22", "Mo 0.21", "Mo 0.19"], "Bader_charges_e": ["Mo +0.85"], "one_electron_levels_in_the_gap_eV": {"HSE06": ["0.24: up, filled, 60% on Mo, 39% on S", "0.44: up, filled, 70% on Mo, 30% on S", "0.91: up, filled, 73% on Mo, 27% on S", "0.40: down, filled, 60% on Mo, 40% on S", "0.56: down, filled, 71% on Mo, 29% on S"], "r²SCAN+rVV10 with spin–orbit coupling": ["0.22: filled", "0.35: filled", "0.45: filled", "0.55: filled", "0.88: filled", "1.28: empty"]}, "charge_correction_eV": 0.7, "nearest_atoms": ["Mo 0.00 0.00 1.50", "Mo 0.00 1.04 -0.49", "S 2.26 -0.16 1.92", "S -2.26 -0.16 1.92", "S 0.00 -2.54 1.70", "S 0.00 2.58 1.32", "Mo 1.85 -1.84 0.22", "Mo -1.85 -1.84 0.22", "S 1.80 -0.08 -1.48", "S -1.80 -0.08 -1.48"]}], "lowest_neutral_shapes_of_the_search": [{"method": "r²SCAN+rVV10, roughly, in the small cell", "above_the_lowest_eV": 0.0, "net_spin_μB": 4, "structure": "One Mo lies 1.21 Å beyond the sheet's outer plane of atoms, in line with a site of Mo along the normal, with 3 S at 2.27 and 2.38 (×2) Å and 1 Mo at 2.79 Å. Of the host's atoms, these have drawn apart: Mo–S from 2.42 to 3.01 Å."}, {"method": "r²SCAN+rVV10, roughly, in the small cell", "above_the_lowest_eV": 0.07, "net_spin_μB": 4, "structure": "One Mo lies 1.30 Å beyond the sheet's outer plane of atoms, in line with a site of Mo along the normal, with 3 S at 2.36 Å and 1 Mo at 2.75 Å."}, {"method": "r²SCAN+rVV10, roughly, in the small cell", "above_the_lowest_eV": 0.07, "net_spin_μB": 0, "structure": "One Mo lies 0.01 Å beyond the sheet's outer plane of atoms, in a hollow, with 4 S at 2.29 (×2), 2.51 and 2.56 Å and 3 Mo at 2.30, 2.89 and 2.92 Å. Of the host's atoms, these have drawn apart: Mo–S from 2.42 to 3.53 Å and Mo–S from 2.42 to 3.54 Å."}, {"method": "r²SCAN+rVV10, roughly, in the small cell", "above_the_lowest_eV": 0.13, "net_spin_μB": 6, "structure": "One Mo lies 1.58 Å beyond the sheet's outer plane of atoms, in line with a site of Mo along the normal, with 3 S at 2.47 Å and 1 Mo at 3.11 Å."}], "the_same_neutral_atoms_as_another_defect": {"lower_by_eV": {"HSE06": 0.71, "r²SCAN+rVV10": 0.95}, "method": "HSE06", "net_spin_μB": 0, "structure": "One S lies 2.09 Å outwards and 0.37 Å sideways from a site of S, with 1 Mo at 2.10 Å. From it, that site's other neighbours are 3 Mo at 3.81 and 4.30 (×2) Å. One Mo lies 0.34 Å outwards and 0.78 Å sideways from a site of S, with 3 S at 2.10 and 2.49 (×2) Å and 4 Mo at 2.60 (×2), 3.10 and 3.44 Å."}, "run_times": ["r²SCAN+rVV10 single point in our DFT code (48 atoms): 21 s on 4 vCPUs (Intel Xeon).", "r²SCAN+rVV10 rough relaxations of the search, up to eight in turn, in our DFT code, 25 runs (49 atoms): 47 to 4,730 s each on 4 vCPUs (AMD EPYC, Intel Xeon).", "relaxations with a learned potential, and not DFT (49 atoms): 9 s on one shared H100.", "relaxations with the learned potential PET-MAD, and not DFT (49 atoms): 232 s on 16 vCPUs (AMD EPYC).", "r²SCAN+rVV10 single point in our DFT code, 6 runs (108 to 109 atoms): 36 to 200 s each on 16 vCPUs (Intel Xeon).", "r²SCAN+rVV10 relaxation in our DFT code, 21 runs (109 atoms): 53 to 1,101 s each on 16 vCPUs (AMD EPYC, Intel Xeon).", "HSE06 single point in our DFT code (108 atoms): 9 s on one H200.", "HSE06 relaxation in our DFT code, 12 runs (109 atoms): 13 to 68 s each on one H100.", "r²SCAN+rVV10 search for a lower electronic state in our DFT code, 6 runs (109 atoms): 150 to 622 s each on 16 vCPUs (AMD EPYC, AMD EPYC 9755, Intel Xeon).", "HSE06 search for a lower electronic state in our DFT code, 7 runs (109 atoms): 29 to 51 s each on one H100.", "screened hybrid single point in our DFT code (108 atoms): 485 s on 16 vCPUs (AMD EPYC).", "screened hybrid single point with a search for a lower electronic state in our DFT code, 4 runs (109 atoms): 75 to 102 s each on one H100.", "rev-vdW-DF2 single point in our DFT code (108 atoms): 69 s on 16 vCPUs (Intel Xeon).", "rev-vdW-DF2 relaxation with a search for a lower electronic state in our DFT code, 4 runs (109 atoms): 109 to 352 s each on 16 vCPUs (AMD EPYC, Intel Xeon).", "r²SCAN+rVV10 spin–orbit single point in our DFT code (108 atoms): 188 s on 32 vCPUs (Intel Xeon).", "r²SCAN+rVV10 spin–orbit single point with a search for a lower electronic state in our DFT code, 4 runs (109 atoms): 15 to 50 s each on one H100."]}